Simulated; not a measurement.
{"material": "amorphous Si₀.₈Mg₀.₂O₁.₈ on InGaP₂", "family": "amorphous insulators on silicon, germanium and other cubic channels", "design": {"channel": "InGaP2", "host": "Si", "guest": "Mg", "share": 0.2, "nitrogen": 0}, "what": "one cell of amorphous Si₀.₈Mg₀.₂O₁.₈", "formula": "Mg8O72Si32", "method": "Quenched from the melt with the learned potential PET-MAD, which also gave the vibrations, and relaxed with its cell in r²SCAN (our DFT code). The gap with vibrations is from one snapshot, so its difference from the gap at rest is noisy. A gap is at Γ. It passes over one filled level for every 20 anions, and up to as many empty ones that are spread over fewer than ten atoms. The optical permittivity is from r²SCAN in VASP.", "check_against_measurements": {"summary": "This method failed its check, against internal photoemission from one group on 12 channels and photoemission from seven groups on silicon. Between channels, a change in the insulator's conduction edge over the channel's valence edge was 0.68 eV off (root mean square), where 0.5 was allowed and predicting no change gives 0.70. A change of insulator was 0.69 eV off for electrons, against 0.64, and 0.87 for holes, against 0.92. Without silica, both were about twice as far off as predicting no change. Against internal photoemission, the conduction edges of insulators other than silica lay 0.5 eV too low on silicon, on average, and 0.5 eV too high on germanium. Barriers for holes were 0.7 eV too high on average, and Al₂O₃'s and HfO₂'s on silicon 0.9 to 2.3 eV too high. Nine of the alloy channels weren't compared, SiGe among them. The channel's gap, which the barrier for electrons subtracts, is unchecked, as are the density, the permittivity and the bonds.", "properties": {}}, "caveats": ["By our own rule, a cell is partly crystallised if its cations' strongest Bragg peak is over half a perfect crystal's. Glassy ones have 0.15 to 0.4 of it, and some lie between.", "The hybrid's gaps of these glasses can miss those of real films by about 2 eV either way. Silica's is 9.9 eV against a measured 8.9 (Afanas'ev and Stesmans, 2000)."], "quench_ps": 14.1, "partly_crystallised": false, "density_g_cm3": 2.315, "optical_permittivity_zz": 2.18, "gap_ev": {"r2scan": 5.131, "hse06": 6.227, "dielectric_dependent_pbe0": 9.114, "dielectric_dependent_pbe0_with_vibrations": 8.758}, "cations": {"Mg": {"anions_around": 4.625, "median_bond_angstrom": 2.004}, "Si": {"anions_around": 4.0, "median_bond_angstrom": 1.625}}, "largest_force_left_ev_angstrom": 0.044, "structure_from_learned_potential": {"lattice_angstrom": [[11.701, 0.0, 0.0], [0.0, 11.701, 0.0], [0.0, 0.0, 11.701]], "sites_fractional": [["O", 0.0923, 0.128, 0.8489], ["O", 0.4239, 0.4787, 0.1977], ["O", 0.4333, 0.2333, 0.0442], ["Si", 0.7218, 0.6872, 0.3997], ["O", 0.3672, 0.6059, 0.392], ["Si", 0.0176, 0.243, 0.8611], ["Si", 0.5157, 0.3988, 0.2679], ["O", 0.7998, 0.1344, 0.62], ["Si", 0.2396, 0.1123, 0.3453], ["O", 0.8087, 0.6436, 0.4978], ["O", 0.1564, 0.3584, 0.5466], ["O", 0.7277, 0.3171, 0.0467], ["O", 0.9086, 0.1521, 0.24], ["O", 0.5052, 0.4495, 0.9973], ["O", 0.2288, 0.4983, 0.7955], ["Si", 0.1507, 0.8746, 0.3944], ["Si", 0.4254, 0.2129, 0.7409], ["Si", 0.6308, 0.7496, 0.0474], ["O", 0.3084, 0.8584, 0.1624], ["Si", 0.9497, 0.2883, 0.2681], ["O", 0.2541, 0.973, 0.3759], ["Mg", 0.5939, 0.8548, 0.7843], ["Si", 0.443, 0.1723, 0.1679], ["Si", 0.2373, 0.623, 0.3457], ["O", 0.9779, 0.7425, 0.6161], ["O", 0.8646, 0.5711, 0.7029], ["O", 0.953, 0.2564, 0.7383], ["O", 0.2008, 0.7446, 0.3986], ["Si", 0.4181, 0.3453, 0.9656], ["O", 0.5218, 0.9247, 0.3553], ["O", 0.2798, 0.1892, 0.4536], ["O", 0.4728, 0.5443, 0.5875], ["Mg", 0.6372, 0.0972, 0.8033], ["O", 0.7725, 0.6391, 0.2791], ["O", 0.8165, 0.3379, 0.2661], ["O", 0.6339, 0.4401, 0.2102], ["Si", 0.6126, 0.0053, 0.0644], ["O", 0.7262, 0.0328, 0.3181], ["Mg", 0.4003, 0.9434, 0.2601], ["O", 0.8076, 0.428, 0.8661], ["O", 0.7809, 0.3641, 0.651], ["Mg", 0.0149, 0.4989, 0.117], ["O", 0.4445, 0.5962, 0.7877], ["O", 0.582, 0.7525, 0.9209], ["O", 0.5912, 0.7347, 0.67], ["Si", 0.4843, 0.5588, 0.449], ["Si", 0.9859, 0.8812, 0.5998], ["Si", 0.7526, 0.394, 0.1605], ["Mg", 0.0373, 0.0353, 0.2087], ["O", 0.6452, 0.5194, 0.7317], ["O", 0.506, 0.0523, 0.1451], ["O", 0.7474, 0.2228, 0.8242], ["Si", 0.3338, 0.9768, 0.8345], ["O", 0.8868, 0.95, 0.1706], ["Si", 0.8289, 0.6369, 0.155], ["Si", 0.5468, 0.6118, 0.6961], ["O", 0.3632, 0.6211, 0.027], ["O", 0.4222, 0.8766, 0.8059], ["O", 0.6539, 0.993, 0.5208], ["O", 0.2203, 0.6267, 0.2052], ["O", 0.7194, 0.8218, 0.3893], ["O", 0.0586, 0.8862, 0.2974], ["O", 0.2879, 0.3826, 0.9857], ["O", 0.4376, 0.3256, 0.8292], ["Si", 0.7977, 0.3042, 0.9294], ["Mg", 0.9953, 0.8284, 0.1562], ["O", 0.7647, 0.7132, 0.0604], ["O", 0.6197, 0.8728, 0.1089], ["O", 0.5031, 0.2635, 0.2516], ["O", 0.9644, 0.6633, 0.1511], ["O", 0.8308, 0.5015, 0.1134], ["Si", 0.4701, 0.5494, 0.0871], ["O", 0.862, 0.9245, 0.5583], ["Mg", 0.4173, 0.7253, 0.8835], ["O", 0.094, 0.9039, 0.5172], ["Si", 0.0746, 0.4329, 0.4603], ["O", 0.0865, 0.3562, 0.896], ["O", 0.1968, 0.7584, 0.0044], ["Si", 0.9145, 0.6229, 0.5842], ["O", 0.3342, 0.2799, 0.6526], ["O", 0.1455, 0.5417, 0.0119], ["O", 0.0109, 0.9673, 0.7076], ["O", 0.5039, 0.4297, 0.4003], ["Si", 0.8211, 0.2418, 0.6987], ["O", 0.5888, 0.0144, 0.9322], ["O", 0.7222, 0.0828, 0.1028], ["Si", 0.2255, 0.2403, 0.5699], ["O", 0.5949, 0.6339, 0.4182], ["Si", 0.1893, 0.4457, 0.9111], ["O", 0.1515, 0.1429, 0.6342], ["O", 0.3358, 0.1219, 0.2411], ["O", 0.1025, 0.9415, 0.0835], ["O", 0.1585, 0.5135, 0.3811], ["O", 0.1192, 0.1443, 0.2978], ["Si", 0.2264, 0.8899, 0.0595], ["Si", 0.7735, 0.4744, 0.7374], ["Si", 0.8076, 0.0526, 0.2096], ["Si", 0.1184, 0.0504, 0.7344], ["O", 0.3669, 0.111, 0.8128], ["Mg", 0.366, 0.4632, 0.7182], ["O", 0.5615, 0.6472, 0.1157], ["O", 0.2212, 0.9622, 0.7549], ["O", 0.2957, 0.9658, 0.9667], ["O", 0.9979, 0.3394, 0.3916], ["O", 0.9983, 0.5255, 0.5302], ["Si", 0.6484, 0.9424, 0.3921], ["Si", 0.7571, 0.9998, 0.6094], ["O", 0.9176, 0.2411, 0.9579], ["O", 0.0204, 0.3481, 0.1694], ["Si", 0.2305, 0.6422, 0.069], ["O", 0.7101, 0.9649, 0.7337], ["O", 0.5445, 0.1767, 0.6947]]}, "structure_after_r2scan": {"lattice_angstrom": [[12.03, -0.122, 0.125], [-0.122, 11.421, 0.06], [0.125, 0.06, 11.726]], "sites_fractional": [["O", 0.0713, 0.1166, 0.849], ["O", 0.4298, 0.4924, 0.2046], ["O", 0.4229, 0.2263, 0.0488], ["Si", 0.7169, 0.6784, 0.3987], ["O", 0.3622, 0.5997, 0.4115], ["Si", 0.0097, 0.2403, 0.8635], ["Si", 0.5181, 0.4088, 0.2696], ["O", 0.8067, 0.1502, 0.6144], ["Si", 0.2503, 0.1083, 0.3519], ["O", 0.805, 0.6128, 0.4798], ["O", 0.1411, 0.3414, 0.5523], ["O", 0.7208, 0.3192, 0.0479], ["O", 0.9203, 0.1495, 0.2415], ["O", 0.4895, 0.4509, 0.9998], ["O", 0.2278, 0.5029, 0.812], ["Si", 0.1536, 0.8711, 0.3879], ["Si", 0.4095, 0.2119, 0.7485], ["Si", 0.6315, 0.7582, 0.0289], ["O", 0.3323, 0.8629, 0.1632], ["Si", 0.9415, 0.2915, 0.2686], ["O", 0.2622, 0.9653, 0.3825], ["Mg", 0.5939, 0.8548, 0.7514], ["Si", 0.4508, 0.1724, 0.1725], ["Si", 0.2373, 0.6138, 0.3622], ["O", 0.9646, 0.7395, 0.5882], ["O", 0.8472, 0.5873, 0.7002], ["O", 0.9516, 0.2669, 0.7415], ["O", 0.1982, 0.739, 0.4082], ["Si", 0.4048, 0.3422, 0.9732], ["O", 0.542, 0.9135, 0.3518], ["O", 0.2825, 0.1837, 0.4638], ["O", 0.4733, 0.5341, 0.596], ["Mg", 0.6284, 0.1067, 0.7963], ["O", 0.7576, 0.66, 0.2662], ["O", 0.8097, 0.331, 0.2633], ["O", 0.6369, 0.4505, 0.216], ["Si", 0.6254, 0.0183, 0.0651], ["O", 0.7532, 0.0011, 0.3016], ["Mg", 0.4146, 0.9401, 0.2737], ["O", 0.8039, 0.4359, 0.8695], ["O", 0.7809, 0.3758, 0.6537], ["Mg", 0.9978, 0.5071, 0.1118], ["O", 0.4428, 0.6089, 0.7905], ["O", 0.584, 0.7727, 0.9038], ["O", 0.5995, 0.7247, 0.653], ["Si", 0.4806, 0.5533, 0.4573], ["Si", 0.9799, 0.8811, 0.5867], ["Si", 0.7472, 0.3951, 0.1625], ["Mg", 0.0595, 0.0452, 0.1996], ["O", 0.6361, 0.5153, 0.7473], ["O", 0.5269, 0.0606, 0.1557], ["O", 0.7471, 0.227, 0.8222], ["Si", 0.3347, 0.9642, 0.8215], ["O", 0.9191, 0.9559, 0.145], ["Si", 0.8199, 0.6482, 0.1451], ["Si", 0.5455, 0.6078, 0.6993], ["O", 0.3507, 0.6265, 0.0325], ["O", 0.4315, 0.8886, 0.7663], ["O", 0.6682, 0.0164, 0.503], ["O", 0.2274, 0.6116, 0.2227], ["O", 0.7237, 0.814, 0.4229], ["O", 0.0831, 0.8813, 0.2766], ["O", 0.2787, 0.3773, 0.9997], ["O", 0.4205, 0.326, 0.836], ["Si", 0.7925, 0.3069, 0.931], ["Mg", 0.0244, 0.8295, 0.1317], ["O", 0.7576, 0.7104, 0.0409], ["O", 0.6297, 0.8793, 0.0976], ["O", 0.5086, 0.2723, 0.2453], ["O", 0.9523, 0.6738, 0.1402], ["O", 0.8254, 0.5056, 0.1155], ["Si", 0.4602, 0.5581, 0.0843], ["O", 0.8642, 0.9395, 0.5556], ["Mg", 0.4205, 0.7486, 0.8817], ["O", 0.0816, 0.9105, 0.499], ["Si", 0.0652, 0.4214, 0.4691], ["O", 0.0876, 0.3474, 0.9026], ["O", 0.1724, 0.7592, 0.0545], ["Si", 0.902, 0.6138, 0.5742], ["O", 0.3193, 0.2774, 0.6626], ["O", 0.1412, 0.5384, 0.025], ["O", 0.0125, 0.9454, 0.7058], ["O", 0.498, 0.4243, 0.4038], ["Si", 0.8245, 0.2533, 0.7005], ["O", 0.5909, 0.0455, 0.9396], ["O", 0.7429, 0.0827, 0.0988], ["Si", 0.2197, 0.2314, 0.5768], ["O", 0.5898, 0.6277, 0.4163], ["Si", 0.1853, 0.4419, 0.9246], ["O", 0.1493, 0.1271, 0.6398], ["O", 0.353, 0.116, 0.2547], ["O", 0.1482, 0.9769, 0.0737], ["O", 0.1551, 0.5057, 0.3996], ["O", 0.1377, 0.1438, 0.3005], ["Si", 0.2472, 0.8882, 0.0665], ["Si", 0.7648, 0.4831, 0.7435], ["Si", 0.8305, 0.044, 0.1962], ["Si", 0.1109, 0.0356, 0.741], ["O", 0.3513, 0.1063, 0.8242], ["Mg", 0.3594, 0.4702, 0.7302], ["O", 0.5533, 0.6577, 0.0948], ["O", 0.212, 0.95, 0.7685], ["O", 0.3229, 0.8935, 0.9459], ["O", 0.988, 0.3344, 0.3935], ["O", 0.9883, 0.5109, 0.5416], ["Si", 0.6642, 0.936, 0.3892], ["Si", 0.7602, 0.0155, 0.5992], ["O", 0.9087, 0.2442, 0.9586], ["O", 0.0124, 0.3574, 0.1721], ["Si", 0.2249, 0.635, 0.0885], ["O", 0.7029, 0.9778, 0.7196], ["O", 0.5254, 0.1798, 0.6987]]}, "run_times": ["r²SCAN and HSE06 on the channel's crystal in our DFT code (8 atoms): 85 s on 16 vCPUs (Intel Xeon).", "melt, quench and vibrations of the glass with PET-MAD, 6 runs (112 atoms): 4,597 to 8,632 s each on 4 vCPUs (AMD EPYC).", "r²SCAN relaxation of the glass in our DFT code, 6 runs (112 atoms): 106 to 1,488 s each on 16 vCPUs (AMD EPYC, Intel Xeon).", "levels of the glass in our DFT code, once with HSE06 and twice with dielectric-dependent PBE0, 6 runs (112 atoms): 199 to 477 s each on 16 vCPUs (AMD EPYC, Intel Xeon).", "melt and quench of the insulator on the channel with PET-MAD, 10 runs (254 atoms): 724 to 1,937 s each on 16 vCPUs (AMD EPYC, Intel Xeon).", "r²SCAN relaxation of the stack in our DFT code, 10 runs (254 atoms): 180 to 504 s each on 16 vCPUs (AMD EPYC)."]}